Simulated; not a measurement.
{"formula": "Ba2Ag3Ga5", "space_group": "P-4m2", "property": "optical response and colour of a metal", "method": {"name": "r²SCAN", "program": "dft", "known_error": "In our tests on 21 metals, its reflectance near 633 nm missed the measured one by 4 percentage points in the median, but by 19 to 28 in copper, TiN and AuAl₂, and in an earlier test by 38 in VN."}, "notes": ["The spectrum is that of independent particles, without local fields or spin–orbit coupling. The free electrons' damping isn't calculated, but taken as 0.1 eV. The transitions between bands are smeared by 0.1 eV, and their lifetimes, which would smooth peaks and dips, are left out.", "A reflectance is a flat surface's at normal incidence, and the colour is that of its mirror reflection in daylight. They and ε are means over polarisations. The film is free-standing and has that mean ε, and the sunlight is AM1.5G. The sphere is far smaller than the wavelength, and a value for a range is a mean over photon energy.", "r²SCAN puts the filled d bands of Ag too high, so any transitions from them begin too low, in a true metal by some tenths of an eV.", "The lowest plasmon is taken as the first energy at which ε₁ rises through zero with an ε₂ under 2, or under 5 if that zero is sharp. The strongest peak of energy loss can lie far higher. Over 8 eV ε₁ often grazes zero, so the plasmon can be many eV wide, and another zero could have counted. Its energy hasn't been tested against measurement."], "structure": {"cell": {"a": 4.568, "c": 11.148}, "sites": [["Ba", "2g", 0, 0.5, 0.2563], ["Ag", "1a", 0, 0, 0], ["Ag", "2g", 0, 0.5, 0.8647], ["Ga", "1b", 0.5, 0.5, 0], ["Ga", "1c", 0.5, 0.5, 0.5], ["Ga", "1d", 0, 0, 0.5], ["Ga", "2g", 0, 0.5, 0.6264]], "relaxed_in": "r²SCAN", "starting_structure": "a calculated one from the Alexandria database"}, "values": {"unscreened_plasma_energy_of_free_electrons_eV": 4.65, "least_unscreened_plasma_energy_over_polarisations_eV": 2.64, "polarisation_of_plasmon_and_onset": "across c", "lowest_plasmon_eV": 10.45, "interband_onset_eV": null, "reflectance_percent": {"450 nm": 57, "550 nm": 59, "633 nm": 61, "650 nm": 61}, "permittivity_at_633_nm": {"ε1": -8.0, "ε2": 17}, "interband_ε2": {"0.5 eV": 60, "0.75 eV": 35, "1 eV": 34, "1.25 eV": 25, "1.5 eV": 30, "2 eV": 16, "3 eV": 11, "5 eV": 5.6}, "plasmonic_quality_−ε1/ε2_at_633_nm": 0.46, "colour_CIELAB": {"L*": 81, "a*": 1, "b*": 2, "C*": 2}, "sunlight_absorbed_by_an_opaque_piece_percent": 36, "daylight_through_a_10_nm_film_percent": 27, "width_of_hyperbolic_range_eV": 0.0, "absorption_of_a_small_sphere_in_water_um2_per_um3": {"400 to 700 nm": 18, "700 to 1350 nm": 5.2}, "mean_interband_ε2_from_800_to_2500_nm": 34}, "ground_state": {"method": "r²SCAN", "program": "dft", "energy_above_hull_meV_per_atom": 34, "magnetic_order": "none"}, "notes_on_the_results": {"notes": ["The free electrons' plasma energy is 4.65 eV (5.4 across c and 2.6 along c). The plasmon is given for light polarised across c, where the crystal conducts best. With the transitions between bands, the lowest plasmon lies at 10.45 eV, where that polarisation's ε₁ rises through zero and ε₂, with the free electrons' part, is 0.90.", "For light polarised across c, the ε₂ of the transitions between bands is already over 1 at 0.3 eV, the lowest energy that is looked at, so no onset is given. A clear window, in which it stays under 1 just above the plasmon, is looked for only where the plasmon lies under 5 eV.", "At 633 nm, by axis, ε is −11 + 19i across c and −1.5 + 13i along c. Depending on the polarisation, it reflects 66% across c and 49% along c, a contrast of 17 points.", "The absorption of a small sphere of it in water has no strong, clear peak between 0.5 and 5 eV, but rises to 100 μm² per μm³ by 5 eV. The sphere's plasmon needs ε₁ near −3.5 and a small ε₂.", "From 2.50 eV to 2.80 eV, ε₁ is negative for one polarisation and positive for another, and that is the widest of several such stretches. But to count as hyperbolic it has to be larger in size than ε₂ in both, and no such range is 0.05 eV wide. Within that stretch it comes nearest at 2.64 eV, where ε is −8.4 + 12i across c and 1.3 + 13i along c."]}, "run_times": {"this_property": ["r²SCAN single point with independent-particle optics (10 atoms, 256 k-points, 128-point k-mesh for the optics, 149 bands, k·p interpolation between the k-points): 3.6 min on 4 vCPUs (Intel Xeon)."]}}